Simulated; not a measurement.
{"material": "amorphous Ga₀.₉B₀.₁O₁.₅ on 4H-SiC", "family": "amorphous insulators on GaN and silicon carbide", "design": {"channel": "4H-SiC", "host": "Ga", "guest": "B", "share": 0.1, "nitrogen": 0}, "what": "one periodic stack of amorphous Ga₀.₉B₀.₁O₁.₅ and 4H-SiC(0001), with two interfaces", "formula": "Ga43B5C120H24O84Si120", "method": "Quenched from the melt with the learned potential PET-MAD, and partly relaxed in r²SCAN with the channel's inner planes held. The barriers use this stack's line-up, HSE06 edges for the channel, and dielectric-dependent PBE0 edges for the vibrating glass. The channel is two mirrored halves, whose backs are capped with hydrogen and face each other across a gap.", "check_against_measurements": {"summary": "Barriers for holes were compared with 18 photoemission values from three groups, mostly of simple oxides on GaN. A change of insulator within one group's values was 0.63 eV off, against 1.03 eV for predicting no change, but among the metal oxides alone it was hardly better than predicting no change. Barriers for electrons failed the same check (1.6 eV off, no better than no change), and oxynitrides, the interface's own dipole and the other properties are unchecked.", "properties": {"barrier for holes": {"bar": "missed, with an error in a change of 0.63 eV, where 0.5 was allowed and predicting no change gives 1.03", "least_change_taken_as_resolved": "0.65 eV"}}, "failed": {"barrier for electrons": "an error in a change of 1.63 eV, against a bar of 0.50 and 1.60 for predicting no change"}}, "known_limit": "Against 12 measured cases on GaN and SiC, ten of this method's conduction edges were within about 0.8 eV, as often high as low. MgO's was about 3 eV too low, and that of an oxide of Al and Ti 1.5 eV too high. So a change in the barrier for electrons between insulators was no better than predicting none.", "caveats": ["By our own rule, a cell is partly crystallised if its cations' strongest Bragg peak is over half a perfect crystal's. Glassy ones have 0.15 to 0.4 of it, and some lie between.", "The hybrid's gaps of these glasses can miss those of real films by about 2 eV either way. Silica's is 9.9 eV against a measured 8.9 (Afanas'ev and Stesmans, 2000), and MgO's barriers on GaN are 2.3 eV for holes and 0.1 for electrons, against a measured 1.2 and 2.8 (Supardan and colleagues, 2019)."], "quench_ps": 14.4, "partly_crystallised": false, "strongest_bragg_peak_of_the_cations": 0.218, "barriers_ev": {"electrons": -0.802, "holes": 2.792}, "r2scan_gap_at_one_k_point_ev": 1.526, "largest_force_left_ev_angstrom": 0.098, "structure_from_learned_potential": {"lattice_angstrom": [[9.228, 5.328, 0.0], [-9.228, 5.328, 0.0], [0.0, 0.0, 46.222]], "sites_fractional": [["Si", 0.9978, 0.4995, 0.5929], ["Si", 0.1654, 0.8333, 0.5938], ["Si", 0.9967, 0.9989, 0.5933], ["Si", 0.1643, 0.3347, 0.5915], ["Si", 0.3304, 0.6626, 0.5922], ["Si", 0.329, 0.1668, 0.5923], ["Si", 0.5006, 0.4985, 0.592], ["Si", 0.6653, 0.8372, 0.5945], ["Si", 0.4969, 0.0021, 0.593], ["Si", 0.6665, 0.3299, 0.5919], ["Si", 0.8322, 0.6633, 0.5931], ["Si", 0.8301, 0.1674, 0.5932], ["C", 0.1651, 0.6666, 0.5797], ["C", 0.3302, 0.0002, 0.5795], ["C", 0.1638, 0.167, 0.5791], ["C", 0.333, 0.4986, 0.5783], ["C", 0.4974, 0.8336, 0.5804], ["C", 0.4987, 0.331, 0.5793], ["C", 0.6666, 0.6697, 0.5801], ["C", 0.8312, 0.9998, 0.5799], ["C", 0.6632, 0.1637, 0.5784], ["C", 0.8321, 0.4977, 0.5786], ["C", 0.999, 0.8328, 0.58], ["C", 0.9983, 0.3343, 0.579], ["Si", 0.1661, 0.6667, 0.5386], ["Si", 0.3327, 0.0, 0.5385], ["Si", 0.1661, 0.1666, 0.5383], ["Si", 0.3332, 0.4997, 0.538], ["Si", 0.4999, 0.8336, 0.5389], ["Si", 0.4997, 0.3327, 0.5384], ["Si", 0.667, 0.668, 0.5389], ["Si", 0.8326, 0.9995, 0.5389], ["Si", 0.666, 0.166, 0.5382], ["Si", 0.8333, 0.4995, 0.5383], ["Si", 0.9999, 0.8332, 0.5389], ["Si", 0.9994, 0.3335, 0.5384], ["C", 0.1667, 0.5, 0.5249], ["C", 0.3333, 0.8333, 0.5249], ["C", 0.1667, 1.0, 0.5249], ["C", 0.3333, 0.3333, 0.5249], ["C", 0.5, 0.6667, 0.5249], ["C", 0.5, 0.1667, 0.5249], ["C", 0.6667, 0.5, 0.5249], ["C", 0.8333, 0.8333, 0.5249], ["C", 0.6667, 1.0, 0.5249], ["C", 0.8333, 0.3333, 0.5249], ["C", 0.0, 0.6667, 0.5249], ["C", 0.0, 0.1667, 0.5249], ["Si", 0.1667, 0.5, 0.4839], ["Si", 0.3333, 0.8333, 0.4839], ["Si", 0.1667, 1.0, 0.4839], ["Si", 0.3333, 0.3333, 0.4839], ["Si", 0.5, 0.6667, 0.4839], ["Si", 0.5, 0.1667, 0.4839], ["Si", 0.6667, 0.5, 0.4839], ["Si", 0.8333, 0.8333, 0.4839], ["Si", 0.6667, 1.0, 0.4839], ["Si", 0.8333, 0.3333, 0.4839], ["Si", 0.0, 0.6667, 0.4839], ["Si", 0.0, 0.1667, 0.4839], ["C", 0.1667, 0.6667, 0.4703], ["C", 0.3333, 0.0, 0.4703], ["C", 0.1667, 0.1667, 0.4703], ["C", 0.3333, 0.5, 0.4703], ["C", 0.5, 0.8333, 0.4703], ["C", 0.5, 0.3333, 0.4703], ["C", 0.6667, 0.6667, 0.4703], ["C", 0.8333, 0.0, 0.4703], ["C", 0.6667, 0.1667, 0.4703], ["C", 0.8333, 0.5, 0.4703], ["C", 0.0, 0.8333, 0.4703], ["C", 0.0, 0.3333, 0.4703], ["Si", 0.1667, 0.6667, 0.4295], ["Si", 0.3333, 0.0, 0.4295], ["Si", 0.1667, 0.1667, 0.4295], ["Si", 0.3333, 0.5, 0.4295], ["Si", 0.5, 0.8333, 0.4295], ["Si", 0.5, 0.3333, 0.4295], ["Si", 0.6667, 0.6667, 0.4295], ["Si", 0.8333, 0.0, 0.4295], ["Si", 0.6667, 0.1667, 0.4295], ["Si", 0.8333, 0.5, 0.4295], ["Si", 0.0, 0.8333, 0.4295], ["Si", 0.0, 0.3333, 0.4295], ["C", 1.0, 0.5, 0.416], ["C", 0.1667, 0.8333, 0.416], ["C", 0.0, 0.0, 0.416], ["C", 0.1667, 0.3333, 0.416], ["C", 0.3333, 0.6667, 0.416], ["C", 0.3333, 0.1667, 0.416], ["C", 0.5, 0.5, 0.416], ["C", 0.6667, 0.8333, 0.416], ["C", 0.5, 1.0, 0.416], ["C", 0.6667, 0.3333, 0.416], ["C", 0.8333, 0.6667, 0.416], ["C", 0.8333, 0.1667, 0.416], ["Si", 1.0, 0.5, 0.375], ["Si", 0.1667, 0.8333, 0.375], ["Si", 0.0, 0.0, 0.375], ["Si", 0.1667, 0.3333, 0.375], ["Si", 0.3333, 0.6667, 0.375], ["Si", 0.3333, 0.1667, 0.375], ["Si", 0.5, 0.5, 0.375], ["Si", 0.6667, 0.8333, 0.375], ["Si", 0.5, 1.0, 0.375], ["Si", 0.6667, 0.3333, 0.375], ["Si", 0.8333, 0.6667, 0.375], ["Si", 0.8333, 0.1667, 0.375], ["C", 0.1667, 0.6667, 0.3613], ["C", 0.3333, 0.0, 0.3613], ["C", 0.1667, 0.1667, 0.3613], ["C", 0.3333, 0.5, 0.3613], ["C", 0.5, 0.8333, 0.3613], ["C", 0.5, 0.3333, 0.3613], ["C", 0.6667, 0.6667, 0.3613], ["C", 0.8333, 0.0, 0.3613], ["C", 0.6667, 0.1667, 0.3613], ["C", 0.8333, 0.5, 0.3613], ["C", 0.0, 0.8333, 0.3613], ["C", 0.0, 0.3333, 0.3613], ["H", 0.1667, 0.6667, 0.3382], ["H", 0.3333, 0.0, 0.3382], ["H", 0.1667, 0.1667, 0.3382], ["H", 0.3333, 0.5, 0.3382], ["H", 0.5, 0.8333, 0.3382], ["H", 0.5, 0.3333, 0.3382], ["H", 0.6667, 0.6667, 0.3382], ["H", 0.8333, 0.0, 0.3382], ["H", 0.6667, 0.1667, 0.3382], ["H", 0.8333, 0.5, 0.3382], ["H", 0.0, 0.8333, 0.3382], ["H", 0.0, 0.3333, 0.3382], ["Si", 0.9951, 0.5008, 0.999], ["Si", 0.1688, 0.8386, 0.9986], ["Si", 0.0037, 0.0054, 0.0002], ["Si", 0.1663, 0.3349, 0.9992], ["Si", 0.3362, 0.6703, 0.9986], ["Si", 0.3348, 0.1701, 0.0013], ["Si", 0.4964, 0.4991, 0.0019], ["Si", 0.6637, 0.8298, 0.999], ["Si", 0.5013, 0.0075, 0.9978], ["Si", 0.6664, 0.3407, 0.0019], ["Si", 0.8355, 0.6731, 0.0019], ["Si", 0.8357, 0.1657, 0.9983], ["C", 0.1664, 0.6691, 0.0118], ["C", 0.3344, 0.0024, 0.0132], ["C", 0.1676, 0.17, 0.014], ["C", 0.3311, 0.5014, 0.0137], ["C", 0.5017, 0.8393, 0.0124], ["C", 0.4982, 0.3347, 0.0155], ["C", 0.6651, 0.6661, 0.0142], ["C", 0.8329, 0.9987, 0.0127], ["C", 0.6699, 0.1707, 0.0123], ["C", 0.8341, 0.5056, 0.0147], ["C", 0.0036, 0.8385, 0.0136], ["C", 0.9995, 0.3341, 0.0125], ["Si", 0.1667, 0.6672, 0.0534], ["Si", 0.3336, 0.9998, 0.0541], ["Si", 0.1667, 0.1673, 0.0546], ["Si", 0.3324, 0.5001, 0.0544], ["Si", 0.5004, 0.8349, 0.0536], ["Si", 0.4995, 0.3335, 0.0554], ["Si", 0.6662, 0.6665, 0.0548], ["Si", 0.8329, 0.9997, 0.0539], ["Si", 0.6674, 0.1667, 0.0538], ["Si", 0.8337, 0.501, 0.0549], ["Si", 0.0011, 0.8344, 0.0545], ["Si", 0.9999, 0.3334, 0.0538], ["C", 0.1667, 0.5, 0.068], ["C", 0.3333, 0.8333, 0.068], ["C", 0.1667, 1.0, 0.068], ["C", 0.3333, 0.3333, 0.068], ["C", 0.5, 0.6667, 0.068], ["C", 0.5, 0.1667, 0.068], ["C", 0.6667, 0.5, 0.068], ["C", 0.8333, 0.8333, 0.068], ["C", 0.6667, 1.0, 0.068], ["C", 0.8333, 0.3333, 0.068], ["C", 0.0, 0.6667, 0.068], ["C", 0.0, 0.1667, 0.068], ["Si", 0.1667, 0.5, 0.1089], ["Si", 0.3333, 0.8333, 0.1089], ["Si", 0.1667, 1.0, 0.1089], ["Si", 0.3333, 0.3333, 0.1089], ["Si", 0.5, 0.6667, 0.1089], ["Si", 0.5, 0.1667, 0.1089], ["Si", 0.6667, 0.5, 0.1089], ["Si", 0.8333, 0.8333, 0.1089], ["Si", 0.6667, 1.0, 0.1089], ["Si", 0.8333, 0.3333, 0.1089], ["Si", 0.0, 0.6667, 0.1089], ["Si", 0.0, 0.1667, 0.1089], ["C", 0.1667, 0.6667, 0.1226], ["C", 0.3333, 0.0, 0.1226], ["C", 0.1667, 0.1667, 0.1226], ["C", 0.3333, 0.5, 0.1226], ["C", 0.5, 0.8333, 0.1226], ["C", 0.5, 0.3333, 0.1226], ["C", 0.6667, 0.6667, 0.1226], ["C", 0.8333, 0.0, 0.1226], ["C", 0.6667, 0.1667, 0.1226], ["C", 0.8333, 0.5, 0.1226], ["C", 0.0, 0.8333, 0.1226], ["C", 0.0, 0.3333, 0.1226], ["Si", 0.1667, 0.6667, 0.1634], ["Si", 0.3333, 0.0, 0.1634], ["Si", 0.1667, 0.1667, 0.1634], ["Si", 0.3333, 0.5, 0.1634], ["Si", 0.5, 0.8333, 0.1634], ["Si", 0.5, 0.3333, 0.1634], ["Si", 0.6667, 0.6667, 0.1634], ["Si", 0.8333, 0.0, 0.1634], ["Si", 0.6667, 0.1667, 0.1634], ["Si", 0.8333, 0.5, 0.1634], ["Si", 0.0, 0.8333, 0.1634], ["Si", 0.0, 0.3333, 0.1634], ["C", 1.0, 0.5, 0.1769], ["C", 0.1667, 0.8333, 0.1769], ["C", 0.0, 0.0, 0.1769], ["C", 0.1667, 0.3333, 0.1769], ["C", 0.3333, 0.6667, 0.1769], ["C", 0.3333, 0.1667, 0.1769], ["C", 0.5, 0.5, 0.1769], ["C", 0.6667, 0.8333, 0.1769], ["C", 0.5, 1.0, 0.1769], ["C", 0.6667, 0.3333, 0.1769], ["C", 0.8333, 0.6667, 0.1769], ["C", 0.8333, 0.1667, 0.1769], ["Si", 1.0, 0.5, 0.2179], ["Si", 0.1667, 0.8333, 0.2179], ["Si", 0.0, 0.0, 0.2179], ["Si", 0.1667, 0.3333, 0.2179], ["Si", 0.3333, 0.6667, 0.2179], ["Si", 0.3333, 0.1667, 0.2179], ["Si", 0.5, 0.5, 0.2179], ["Si", 0.6667, 0.8333, 0.2179], ["Si", 0.5, 1.0, 0.2179], ["Si", 0.6667, 0.3333, 0.2179], ["Si", 0.8333, 0.6667, 0.2179], ["Si", 0.8333, 0.1667, 0.2179], ["C", 0.1667, 0.6667, 0.2315], ["C", 0.3333, 0.0, 0.2315], ["C", 0.1667, 0.1667, 0.2315], ["C", 0.3333, 0.5, 0.2315], ["C", 0.5, 0.8333, 0.2315], ["C", 0.5, 0.3333, 0.2315], ["C", 0.6667, 0.6667, 0.2315], ["C", 0.8333, 0.0, 0.2315], ["C", 0.6667, 0.1667, 0.2315], ["C", 0.8333, 0.5, 0.2315], ["C", 0.0, 0.8333, 0.2315], ["C", 0.0, 0.3333, 0.2315], ["H", 0.1667, 0.6667, 0.2547], ["H", 0.3333, 0.0, 0.2547], ["H", 0.1667, 0.1667, 0.2547], ["H", 0.3333, 0.5, 0.2547], ["H", 0.5, 0.8333, 0.2547], ["H", 0.5, 0.3333, 0.2547], ["H", 0.6667, 0.6667, 0.2547], ["H", 0.8333, 0.0, 0.2547], ["H", 0.6667, 0.1667, 0.2547], ["H", 0.8333, 0.5, 0.2547], ["H", 0.0, 0.8333, 0.2547], ["H", 0.0, 0.3333, 0.2547], ["O", 0.9648, 0.3502, 0.8438], ["O", 0.9263, 0.831, 0.8344], ["B", 0.7732, 0.6155, 0.6883], ["O", 0.6327, 0.9428, 0.9172], ["Ga", 0.0809, 0.0123, 0.8278], ["Ga", 0.741, 0.1248, 0.929], ["Ga", 0.7257, 0.8557, 0.9005], ["O", 0.8491, 0.1525, 0.9627], ["O", 0.7295, 0.6838, 0.7057], ["O", 0.7502, 0.9288, 0.7518], ["Ga", 0.8128, 0.4862, 0.6486], ["Ga", 0.8114, 0.7867, 0.7376], ["O", 0.9135, 0.6478, 0.6797], ["Ga", 0.602, 0.958, 0.8452], ["Ga", 0.0507, 0.7652, 0.785], ["O", 0.3095, 0.4996, 0.675], ["Ga", 0.3312, 0.3302, 0.944], ["Ga", 0.6539, 0.627, 0.9451], ["O", 0.2962, 0.2963, 0.7747], ["Ga", 0.9259, 0.3541, 0.8819], ["O", 0.7448, 0.1414, 0.7274], ["Ga", 0.1482, 0.4927, 0.6521], ["Ga", 0.4761, 0.7689, 0.9345], ["O", 0.7146, 0.0647, 0.8119], ["Ga", 0.3832, 0.8386, 0.7938], ["Ga", 0.5344, 0.3206, 0.6953], ["O", 0.3972, 0.6756, 0.7831], ["O", 0.9165, 0.2099, 0.9073], ["O", 0.474, 0.3353, 0.9184], ["Ga", 0.349, 0.6819, 0.6982], ["Ga", 0.3541, 0.0377, 0.6514], ["O", 0.0175, 0.0117, 0.9642], ["O", 0.204, 0.7405, 0.7738], ["O", 0.9461, 0.9578, 0.7145], ["O", 0.31, 0.1604, 0.6287], ["O", 0.1611, 0.8554, 0.9629], ["O", 0.4221, 0.8364, 0.7215], ["Ga", 0.9504, 0.4225, 0.8097], ["B", 0.0359, 0.646, 0.8978], ["O", 0.0679, 0.666, 0.8691], ["O", 0.508, 0.006, 0.7716], ["O", 0.4943, 0.0176, 0.6288], ["Ga", 0.8878, 0.0872, 0.7252], ["O", 0.0003, 0.5037, 0.6292], ["Ga", 0.7071, 0.719, 0.8392], ["O", 0.1739, 0.9588, 0.7992], ["O", 0.609, 0.3265, 0.7329], ["O", 0.1901, 0.6612, 0.6758], ["O", 0.6233, 0.2542, 0.8315], ["O", 0.0027, 0.0079, 0.6285], ["O", 0.7949, 0.3203, 0.7814], ["O", 0.4887, 0.4941, 0.9658], ["O", 0.5305, 0.7511, 0.6737], ["O", 0.652, 0.8392, 0.6303], ["O", 0.2641, 0.534, 0.7275], ["Ga", 0.1433, 0.169, 0.6455], ["Ga", 0.1103, 0.2638, 0.7758], ["Ga", 0.7772, 0.3274, 0.7416], ["O", 0.0612, 0.7664, 0.9143], ["Ga", 0.6822, 0.1646, 0.6531], ["O", 0.0945, 0.4247, 0.7848], ["Ga", 0.6312, 0.4448, 0.8895], ["O", 0.6862, 0.2561, 0.9238], ["B", 0.6723, 0.2384, 0.8583], ["O", 0.838, 0.6931, 0.9659], ["O", 0.169, 0.3216, 0.9636], ["O", 0.6902, 0.7952, 0.8043], ["O", 0.9628, 0.6048, 0.8114], ["O", 0.257, 0.0487, 0.7383], ["O", 0.9131, 0.7456, 0.7616], ["Ga", 0.6215, 0.1655, 0.7964], ["O", 0.548, 0.5302, 0.8201], ["O", 0.1633, 0.1864, 0.6841], ["Ga", 0.5378, 0.6294, 0.7883], ["O", 0.6761, 0.3251, 0.6272], ["O", 0.9749, 0.507, 0.9086], ["O", 0.812, 0.341, 0.6755], ["O", 0.8227, 0.1736, 0.6274], ["O", 0.3225, 0.6375, 0.6273], ["B", 0.9303, 0.378, 0.6936], ["O", 0.347, 0.1849, 0.9659], ["Ga", 0.4791, 0.384, 0.7507], ["O", 0.1946, 0.2234, 0.9146], ["Ga", 0.2913, 0.1106, 0.7746], ["O", 0.9093, 0.9309, 0.9158], ["O", 0.0007, 0.092, 0.7974], ["O", 0.9381, 0.4328, 0.7207], ["Ga", 0.5011, 0.3401, 0.8263], ["O", 0.499, 0.0259, 0.9623], ["O", 0.7474, 0.6052, 0.8628], ["Ga", 0.5802, 0.9692, 0.7376], ["O", 0.3464, 0.6717, 0.9641], ["O", 0.1843, 0.8462, 0.6294], ["O", 0.7492, 0.3645, 0.8738], ["O", 0.3939, 0.3497, 0.714], ["O", 0.5905, 0.5765, 0.7563], ["O", 0.7467, 0.5523, 0.9208], ["Ga", 0.0994, 0.7627, 0.6659], ["O", 0.5117, 0.1647, 0.6744], ["Ga", 0.3083, 0.1837, 0.8882], ["Ga", 0.8004, 0.9808, 0.792], ["Ga", 0.9841, 0.8425, 0.9422], ["O", 0.0651, 0.2363, 0.7366], ["O", 0.3376, 0.7701, 0.9118], ["O", 0.1601, 0.335, 0.6277], ["Ga", 0.2655, 0.8726, 0.9264], ["O", 0.5017, 0.4906, 0.627], ["O", 0.6579, 0.1146, 0.8685], ["O", 0.9695, 0.492, 0.9646], ["O", 0.6803, 0.8505, 0.8613], ["Ga", 0.8187, 0.4441, 0.94], ["O", 0.6678, 0.4871, 0.6752], ["O", 0.6562, 0.3581, 0.9675], ["Ga", 0.0152, 0.1439, 0.9333], ["O", 0.5746, 0.6755, 0.9142], ["O", 0.0398, 0.358, 0.6832], ["O", 0.3497, 0.0604, 0.9126], ["Ga", 0.2231, 0.5834, 0.7621], ["O", 0.4803, 0.2388, 0.7897], ["O", 0.4219, 0.8845, 0.8308], ["O", 0.2012, 0.9504, 0.6791], ["O", 0.6511, 0.7992, 0.9642], ["O", 0.6776, 0.0044, 0.6716], ["O", 0.8376, 0.6473, 0.6275], ["B", 0.6264, 0.877, 0.6585], ["Ga", 0.2138, 0.3599, 0.706], ["Ga", 0.4566, 0.5987, 0.6485], ["O", 0.2099, 0.1276, 0.853], ["Ga", 0.4991, 0.189, 0.9406], ["O", 0.4693, 0.3305, 0.8654], ["Ga", 0.146, 0.0361, 0.7084], ["Ga", 0.9317, 0.667, 0.8473]]}, "structure_after_r2scan": {"lattice_angstrom": [[9.228, 5.328, 0.0], [-9.228, 5.328, 0.0], [0.0, 0.0, 46.222]], "sites_fractional": [["Si", 0.9983, 0.4984, 0.5927], ["Si", 0.1661, 0.8319, 0.5936], ["Si", 0.9964, 0.9969, 0.5933], ["Si", 0.1645, 0.3331, 0.5915], ["Si", 0.3306, 0.6611, 0.5921], ["Si", 0.3295, 0.1655, 0.5922], ["Si", 0.5008, 0.4969, 0.592], ["Si", 0.6653, 0.8353, 0.5942], ["Si", 0.4977, 0.0005, 0.5925], ["Si", 0.6666, 0.3284, 0.5918], ["Si", 0.8326, 0.6621, 0.5933], ["Si", 0.8308, 0.1659, 0.5931], ["C", 0.1654, 0.6654, 0.5798], ["C", 0.3307, 0.9991, 0.5795], ["C", 0.164, 0.1656, 0.5792], ["C", 0.3333, 0.4972, 0.5784], ["C", 0.4974, 0.832, 0.5802], ["C", 0.499, 0.3297, 0.5794], ["C", 0.667, 0.6682, 0.5802], ["C", 0.8313, 0.9984, 0.5799], ["C", 0.6641, 0.1628, 0.5783], ["C", 0.8322, 0.4967, 0.5787], ["C", 0.9991, 0.8313, 0.5801], ["C", 0.9987, 0.3331, 0.5791], ["Si", 0.1662, 0.6664, 0.5386], ["Si", 0.3328, 0.9999, 0.5385], ["Si", 0.1661, 0.1665, 0.5383], ["Si", 0.3333, 0.4994, 0.538], ["Si", 0.4998, 0.8332, 0.5388], ["Si", 0.4997, 0.3324, 0.5383], ["Si", 0.6671, 0.6676, 0.5389], ["Si", 0.8326, 0.9992, 0.5388], ["Si", 0.6662, 0.1658, 0.5381], ["Si", 0.8334, 0.4993, 0.5383], ["Si", 0.9998, 0.8329, 0.5389], ["Si", 0.9995, 0.3334, 0.5384], ["C", 0.1667, 0.5, 0.5249], ["C", 0.3333, 0.8333, 0.5249], ["C", 0.1667, 1.0, 0.5249], ["C", 0.3333, 0.3333, 0.5249], ["C", 0.5, 0.6667, 0.5249], ["C", 0.5, 0.1667, 0.5249], ["C", 0.6667, 0.5, 0.5249], ["C", 0.8333, 0.8333, 0.5249], ["C", 0.6667, 1.0, 0.5249], ["C", 0.8333, 0.3333, 0.5249], ["C", 0.0, 0.6667, 0.5249], ["C", 0.0, 0.1667, 0.5249], ["Si", 0.1667, 0.5, 0.4839], ["Si", 0.3333, 0.8333, 0.4839], ["Si", 0.1667, 1.0, 0.4839], ["Si", 0.3333, 0.3333, 0.4839], ["Si", 0.5, 0.6667, 0.4839], ["Si", 0.5, 0.1667, 0.4839], ["Si", 0.6667, 0.5, 0.4839], ["Si", 0.8333, 0.8333, 0.4839], ["Si", 0.6667, 1.0, 0.4839], ["Si", 0.8333, 0.3333, 0.4839], ["Si", 0.0, 0.6667, 0.4839], ["Si", 0.0, 0.1667, 0.4839], ["C", 0.1667, 0.6667, 0.4703], ["C", 0.3333, 0.0, 0.4703], ["C", 0.1667, 0.1667, 0.4703], ["C", 0.3333, 0.5, 0.4703], ["C", 0.5, 0.8333, 0.4703], ["C", 0.5, 0.3333, 0.4703], ["C", 0.6667, 0.6667, 0.4703], ["C", 0.8333, 0.0, 0.4703], ["C", 0.6667, 0.1667, 0.4703], ["C", 0.8333, 0.5, 0.4703], ["C", 0.0, 0.8333, 0.4703], ["C", 0.0, 0.3333, 0.4703], ["Si", 0.1667, 0.6667, 0.4295], ["Si", 0.3333, 0.0, 0.4295], ["Si", 0.1667, 0.1667, 0.4295], ["Si", 0.3333, 0.5, 0.4295], ["Si", 0.5, 0.8333, 0.4295], ["Si", 0.5, 0.3333, 0.4295], ["Si", 0.6667, 0.6667, 0.4295], ["Si", 0.8333, 0.0, 0.4295], ["Si", 0.6667, 0.1667, 0.4295], ["Si", 0.8333, 0.5, 0.4295], ["Si", 0.0, 0.8333, 0.4295], ["Si", 0.0, 0.3333, 0.4295], ["C", 1.0, 0.5, 0.416], ["C", 0.1667, 0.8333, 0.416], ["C", 0.0, 0.0, 0.416], ["C", 0.1667, 0.3333, 0.416], ["C", 0.3333, 0.6667, 0.416], ["C", 0.3333, 0.1667, 0.416], ["C", 0.5, 0.5, 0.416], ["C", 0.6667, 0.8333, 0.416], ["C", 0.5, 1.0, 0.416], ["C", 0.6667, 0.3333, 0.416], ["C", 0.8333, 0.6667, 0.416], ["C", 0.8333, 0.1667, 0.416], ["Si", 1.0, 0.5, 0.375], ["Si", 0.1667, 0.8333, 0.375], ["Si", 0.0, 0.0, 0.375], ["Si", 0.1667, 0.3333, 0.375], ["Si", 0.3333, 0.6667, 0.375], ["Si", 0.3333, 0.1667, 0.375], ["Si", 0.5, 0.5, 0.375], ["Si", 0.6667, 0.8333, 0.375], ["Si", 0.5, 1.0, 0.375], ["Si", 0.6667, 0.3333, 0.375], ["Si", 0.8333, 0.6667, 0.375], ["Si", 0.8333, 0.1667, 0.375], ["C", 0.1667, 0.6667, 0.3613], ["C", 0.3333, 0.0, 0.3613], ["C", 0.1667, 0.1667, 0.3613], ["C", 0.3333, 0.5, 0.3613], ["C", 0.5, 0.8333, 0.3613], ["C", 0.5, 0.3333, 0.3613], ["C", 0.6667, 0.6667, 0.3613], ["C", 0.8333, 0.0, 0.3613], ["C", 0.6667, 0.1667, 0.3613], ["C", 0.8333, 0.5, 0.3613], ["C", 0.0, 0.8333, 0.3613], ["C", 0.0, 0.3333, 0.3613], ["H", 0.1667, 0.6667, 0.3382], ["H", 0.3333, 0.0, 0.3382], ["H", 0.1667, 0.1667, 0.3382], ["H", 0.3333, 0.5, 0.3382], ["H", 0.5, 0.8333, 0.3382], ["H", 0.5, 0.3333, 0.3382], ["H", 0.6667, 0.6667, 0.3382], ["H", 0.8333, 0.0, 0.3382], ["H", 0.6667, 0.1667, 0.3382], ["H", 0.8333, 0.5, 0.3382], ["H", 0.0, 0.8333, 0.3382], ["H", 0.0, 0.3333, 0.3382], ["Si", 0.9967, 0.5, 0.9995], ["Si", 0.1697, 0.8372, 0.9994], ["Si", 0.0041, 0.0038, 0.0004], ["Si", 0.1671, 0.3333, 0.9992], ["Si", 0.3366, 0.669, 0.9988], ["Si", 0.3359, 0.1689, 0.0015], ["Si", 0.4977, 0.4981, 0.002], ["Si", 0.6639, 0.8287, 0.9993], ["Si", 0.5016, 0.0052, 0.9984], ["Si", 0.6672, 0.3388, 0.0022], ["Si", 0.8364, 0.6717, 0.0022], ["Si", 0.8358, 0.1648, 0.9987], ["C", 0.1674, 0.6679, 0.0121], ["C", 0.3351, 0.0014, 0.0134], ["C", 0.1684, 0.1689, 0.014], ["C", 0.332, 0.5002, 0.0135], ["C", 0.502, 0.8377, 0.0127], ["C", 0.4994, 0.334, 0.0155], ["C", 0.6661, 0.6653, 0.0142], ["C", 0.8332, 0.9976, 0.0127], ["C", 0.67, 0.1693, 0.0125], ["C", 0.8348, 0.5044, 0.0147], ["C", 0.004, 0.8372, 0.0138], ["C", 0.0006, 0.3333, 0.0125], ["Si", 0.1669, 0.667, 0.0536], ["Si", 0.3337, 0.9998, 0.0543], ["Si", 0.1669, 0.1671, 0.0546], ["Si", 0.3324, 0.4997, 0.0543], ["Si", 0.5005, 0.8346, 0.0538], ["Si", 0.4996, 0.3334, 0.0554], ["Si", 0.6662, 0.6661, 0.0548], ["Si", 0.8329, 0.9994, 0.054], ["Si", 0.6674, 0.1665, 0.0539], ["Si", 0.8337, 0.5008, 0.0549], ["Si", 0.0011, 0.8341, 0.0546], ["Si", 0.0002, 0.3332, 0.0538], ["C", 0.1667, 0.5, 0.068], ["C", 0.3333, 0.8333, 0.068], ["C", 0.1667, 1.0, 0.068], ["C", 0.3333, 0.3333, 0.068], ["C", 0.5, 0.6667, 0.068], ["C", 0.5, 0.1667, 0.068], ["C", 0.6667, 0.5, 0.068], ["C", 0.8333, 0.8333, 0.068], ["C", 0.6667, 1.0, 0.068], ["C", 0.8333, 0.3333, 0.068], ["C", 0.0, 0.6667, 0.068], ["C", 0.0, 0.1667, 0.068], ["Si", 0.1667, 0.5, 0.1089], ["Si", 0.3333, 0.8333, 0.1089], ["Si", 0.1667, 1.0, 0.1089], ["Si", 0.3333, 0.3333, 0.1089], ["Si", 0.5, 0.6667, 0.1089], ["Si", 0.5, 0.1667, 0.1089], ["Si", 0.6667, 0.5, 0.1089], ["Si", 0.8333, 0.8333, 0.1089], ["Si", 0.6667, 1.0, 0.1089], ["Si", 0.8333, 0.3333, 0.1089], ["Si", 0.0, 0.6667, 0.1089], ["Si", 0.0, 0.1667, 0.1089], ["C", 0.1667, 0.6667, 0.1226], ["C", 0.3333, 0.0, 0.1226], ["C", 0.1667, 0.1667, 0.1226], ["C", 0.3333, 0.5, 0.1226], ["C", 0.5, 0.8333, 0.1226], ["C", 0.5, 0.3333, 0.1226], ["C", 0.6667, 0.6667, 0.1226], ["C", 0.8333, 0.0, 0.1226], ["C", 0.6667, 0.1667, 0.1226], ["C", 0.8333, 0.5, 0.1226], ["C", 0.0, 0.8333, 0.1226], ["C", 0.0, 0.3333, 0.1226], ["Si", 0.1667, 0.6667, 0.1634], ["Si", 0.3333, 0.0, 0.1634], ["Si", 0.1667, 0.1667, 0.1634], ["Si", 0.3333, 0.5, 0.1634], ["Si", 0.5, 0.8333, 0.1634], ["Si", 0.5, 0.3333, 0.1634], ["Si", 0.6667, 0.6667, 0.1634], ["Si", 0.8333, 0.0, 0.1634], ["Si", 0.6667, 0.1667, 0.1634], ["Si", 0.8333, 0.5, 0.1634], ["Si", 0.0, 0.8333, 0.1634], ["Si", 0.0, 0.3333, 0.1634], ["C", 1.0, 0.5, 0.1769], ["C", 0.1667, 0.8333, 0.1769], ["C", 0.0, 0.0, 0.1769], ["C", 0.1667, 0.3333, 0.1769], ["C", 0.3333, 0.6667, 0.1769], ["C", 0.3333, 0.1667, 0.1769], ["C", 0.5, 0.5, 0.1769], ["C", 0.6667, 0.8333, 0.1769], ["C", 0.5, 1.0, 0.1769], ["C", 0.6667, 0.3333, 0.1769], ["C", 0.8333, 0.6667, 0.1769], ["C", 0.8333, 0.1667, 0.1769], ["Si", 1.0, 0.5, 0.2179], ["Si", 0.1667, 0.8333, 0.2179], ["Si", 0.0, 0.0, 0.2179], ["Si", 0.1667, 0.3333, 0.2179], ["Si", 0.3333, 0.6667, 0.2179], ["Si", 0.3333, 0.1667, 0.2179], ["Si", 0.5, 0.5, 0.2179], ["Si", 0.6667, 0.8333, 0.2179], ["Si", 0.5, 1.0, 0.2179], ["Si", 0.6667, 0.3333, 0.2179], ["Si", 0.8333, 0.6667, 0.2179], ["Si", 0.8333, 0.1667, 0.2179], ["C", 0.1667, 0.6667, 0.2315], ["C", 0.3333, 0.0, 0.2315], ["C", 0.1667, 0.1667, 0.2315], ["C", 0.3333, 0.5, 0.2315], ["C", 0.5, 0.8333, 0.2315], ["C", 0.5, 0.3333, 0.2315], ["C", 0.6667, 0.6667, 0.2315], ["C", 0.8333, 0.0, 0.2315], ["C", 0.6667, 0.1667, 0.2315], ["C", 0.8333, 0.5, 0.2315], ["C", 0.0, 0.8333, 0.2315], ["C", 0.0, 0.3333, 0.2315], ["H", 0.1667, 0.6667, 0.2547], ["H", 0.3333, 0.0, 0.2547], ["H", 0.1667, 0.1667, 0.2547], ["H", 0.3333, 0.5, 0.2547], ["H", 0.5, 0.8333, 0.2547], ["H", 0.5, 0.3333, 0.2547], ["H", 0.6667, 0.6667, 0.2547], ["H", 0.8333, 0.0, 0.2547], ["H", 0.6667, 0.1667, 0.2547], ["H", 0.8333, 0.5, 0.2547], ["H", 0.0, 0.8333, 0.2547], ["H", 0.0, 0.3333, 0.2547], ["O", 0.9785, 0.3446, 0.8446], ["O", 0.9355, 0.8159, 0.8341], ["B", 0.7772, 0.6101, 0.6885], ["O", 0.6423, 0.941, 0.9168], ["Ga", 0.091, 0.999, 0.8282], ["Ga", 0.7492, 0.1227, 0.9288], ["Ga", 0.7341, 0.8507, 0.9013], ["O", 0.8496, 0.1528, 0.9632], ["O", 0.7345, 0.6777, 0.7064], ["O", 0.7596, 0.9188, 0.7524], ["Ga", 0.8146, 0.4828, 0.648], ["Ga", 0.8226, 0.7788, 0.7381], ["O", 0.917, 0.6429, 0.6798], ["Ga", 0.6155, 0.9544, 0.8465], ["Ga", 0.0559, 0.7506, 0.786], ["O", 0.3099, 0.4957, 0.6748], ["Ga", 0.3369, 0.3286, 0.9442], ["Ga", 0.6591, 0.6218, 0.9452], ["O", 0.3096, 0.2862, 0.7739], ["Ga", 0.9459, 0.3549, 0.8829], ["O", 0.7492, 0.1285, 0.7275], ["Ga", 0.1483, 0.489, 0.6518], ["Ga", 0.4854, 0.7684, 0.9357], ["O", 0.7303, 0.0571, 0.813], ["Ga", 0.3922, 0.8273, 0.7946], ["Ga", 0.5381, 0.3129, 0.6944], ["O", 0.4035, 0.6616, 0.785], ["O", 0.9279, 0.2074, 0.9081], ["O", 0.4802, 0.3324, 0.9185], ["Ga", 0.3496, 0.6729, 0.6983], ["Ga", 0.354, 0.0315, 0.6504], ["O", 0.0192, 0.0088, 0.9644], ["O", 0.2112, 0.7277, 0.7751], ["O", 0.9566, 0.9498, 0.7158], ["O", 0.3105, 0.1573, 0.6288], ["O", 0.1642, 0.854, 0.9635], ["O", 0.4265, 0.8169, 0.7242], ["Ga", 0.9562, 0.4062, 0.8098], ["B", 0.0479, 0.6433, 0.8986], ["O", 0.078, 0.6617, 0.8698], ["O", 0.5199, 0.9926, 0.7722], ["O", 0.4962, 0.0147, 0.6284], ["Ga", 0.8947, 0.0775, 0.7257], ["O", 0.0011, 0.5025, 0.6293], ["Ga", 0.7197, 0.7126, 0.8399], ["O", 0.18, 0.9455, 0.799], ["O", 0.6057, 0.315, 0.733], ["O", 0.1917, 0.6568, 0.6763], ["O", 0.6626, 0.2678, 0.8308], ["O", 0.0023, 0.0042, 0.6285], ["O", 0.8015, 0.3035, 0.7807], ["O", 0.4921, 0.4923, 0.9657], ["O", 0.5312, 0.7467, 0.6735], ["O", 0.6507, 0.8342, 0.6302], ["O", 0.266, 0.5229, 0.7278], ["Ga", 0.144, 0.1651, 0.6449], ["Ga", 0.1216, 0.2524, 0.7757], ["Ga", 0.7744, 0.3132, 0.7415], ["O", 0.0708, 0.7625, 0.915], ["Ga", 0.6822, 0.1593, 0.6523], ["O", 0.1052, 0.4121, 0.7856], ["Ga", 0.6401, 0.4331, 0.8905], ["O", 0.6912, 0.2521, 0.9239], ["B", 0.6969, 0.2424, 0.8583], ["O", 0.8401, 0.6929, 0.966], ["O", 0.1715, 0.3181, 0.9633], ["O", 0.6988, 0.7841, 0.8048], ["O", 0.9668, 0.588, 0.8118], ["O", 0.2706, 0.0482, 0.7378], ["O", 0.9198, 0.7323, 0.7621], ["Ga", 0.6307, 0.1512, 0.7977], ["O", 0.5573, 0.5163, 0.8207], ["O", 0.1597, 0.1776, 0.6838], ["Ga", 0.5457, 0.6165, 0.7897], ["O", 0.6769, 0.3221, 0.6271], ["O", 0.9899, 0.5047, 0.9095], ["O", 0.8115, 0.3344, 0.6753], ["O", 0.8251, 0.1712, 0.6274], ["O", 0.3222, 0.635, 0.6274], ["B", 0.929, 0.3699, 0.6934], ["O", 0.3505, 0.1835, 0.966], ["Ga", 0.4772, 0.3815, 0.7477], ["O", 0.2025, 0.2183, 0.9147], ["Ga", 0.3035, 0.0979, 0.7748], ["O", 0.9171, 0.9235, 0.9158], ["O", 0.0111, 0.0815, 0.7975], ["O", 0.9351, 0.4218, 0.7207], ["Ga", 0.5181, 0.3288, 0.827], ["O", 0.4981, 0.0201, 0.9627], ["O", 0.7531, 0.5938, 0.8632], ["Ga", 0.5875, 0.9555, 0.738], ["O", 0.3476, 0.6718, 0.9643], ["O", 0.1871, 0.8434, 0.6294], ["O", 0.77, 0.3654, 0.8748], ["O", 0.3962, 0.3459, 0.7115], ["O", 0.5951, 0.5677, 0.7567], ["O", 0.7542, 0.5466, 0.9212], ["Ga", 0.1016, 0.7577, 0.6654], ["O", 0.5116, 0.1567, 0.6739], ["Ga", 0.3158, 0.1749, 0.8889], ["Ga", 0.8101, 0.9695, 0.7924], ["Ga", 0.9914, 0.8394, 0.9427], ["O", 0.071, 0.2281, 0.7368], ["O", 0.3485, 0.7701, 0.9122], ["O", 0.1602, 0.332, 0.6279], ["Ga", 0.2743, 0.8687, 0.9282], ["O", 0.5014, 0.4871, 0.627], ["O", 0.6718, 0.1146, 0.8685], ["O", 0.9747, 0.4944, 0.9651], ["O", 0.6918, 0.8443, 0.8617], ["Ga", 0.8241, 0.4386, 0.9406], ["O", 0.6717, 0.4821, 0.6754], ["O", 0.6591, 0.3541, 0.9675], ["Ga", 0.0268, 0.1445, 0.9344], ["O", 0.5816, 0.6723, 0.9145], ["O", 0.0407, 0.3533, 0.683], ["O", 0.356, 0.0551, 0.9135], ["Ga", 0.2325, 0.5725, 0.763], ["O", 0.4787, 0.2063, 0.7943], ["O", 0.4388, 0.889, 0.8307], ["O", 0.2064, 0.9445, 0.6793], ["O", 0.6495, 0.7969, 0.9643], ["O", 0.6772, 0.9996, 0.6713], ["O", 0.8392, 0.6456, 0.6278], ["B", 0.6267, 0.8724, 0.6582], ["Ga", 0.2113, 0.3523, 0.7049], ["Ga", 0.4562, 0.596, 0.6479], ["O", 0.2125, 0.1152, 0.8542], ["Ga", 0.5045, 0.1857, 0.9415], ["O", 0.4825, 0.3093, 0.8658], ["Ga", 0.1556, 0.0327, 0.7082], ["Ga", 0.9355, 0.648, 0.8479]]}, "definitions": "The barrier for holes is the channel's valence edge less the insulator's, and that for electrons is the insulator's conduction edge less the channel's. By our own rule, the glass's valence edge passes over one filled level for every 20 anions, which in oxides usually puts it 0.2 to 0.7 eV under the highest, and with nitrogen can put it further. Its conduction edge passes over up to as many empty levels that are spread over fewer than ten atoms.", "run_times": ["r²SCAN and HSE06 on the channel's crystal (8 atoms): 8 s on 16 vCPUs (Intel Xeon).", "melt, quench and vibrations of the glass with PET-MAD, 6 runs (125 atoms): 2,130 to 3,550 s each on 4 vCPUs (AMD EPYC).", "r²SCAN relaxation of the glass in the DFT code, 6 runs (125 atoms): 171 to 814 s each on 16 vCPUs (AMD EPYC, Intel Xeon).", "levels of the glass in the DFT code, once with HSE06 and twice with dielectric-dependent PBE0, 6 runs (125 atoms): 427 to 790 s each on 16 vCPUs (AMD EPYC, Intel Xeon).", "melt and quench of the insulator on the channel with PET-MAD, 10 runs (300 atoms): 989 to 1,889 s each on 16 vCPUs (AMD EPYC).", "r²SCAN relaxation of the stack in the DFT code, 10 runs (396 atoms): 195 to 596 s each on 16 vCPUs (AMD EPYC, Intel Xeon)."]}